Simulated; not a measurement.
{"series": "Core levels of the products of the adsorption of the compounds MF3 on bare monoclinic ZrO₂(-111)", "what_changes": "the central atom M", "about": "These values are gathered from the members' own records, and the series may have further members that aren't given here. A pair of members is compared in the methods that have both. The methods disagree on it if two put it in opposite orders, each by more than any stated margin, and it's otherwise too close to tell if one is within that margin. Signs are counted likewise. A percentage is null where the mean size is within the margin. Agreement between methods doesn't show that they're right.", "quantities": [{"quantity": "F 1s binding energy from the clean face's vacuum level, in eV", "methods_and_checks": ["Plane-wave PAW DFT in VASP 6.6.1, as the difference of total energies with and without a core hole, corrected on a surface for the hole's periodic images. Each functional takes the same structure, which r²SCAN+rVV10 in our DFT code relaxed, mostly from a learned potential's proposal. Each element's binding energies are tied to one measured line, so the functionals' agreement on their size shows little, and it's their changes between members that test them. The runs have a frozen core, and on our test molecules r²SCAN's 2p shifts of Al, Si, P and S were on average 6 to 7% larger than all-electron PySCF's, by up to 0.6 eV, and some metals' were off by as large a share or more. A small shift whose initial- and final-state parts nearly cancel can be off by a larger one. A member with unlike atoms of an element gives the sort that its note names. Unless the quantity names an element, that atom can be of another element from one member to the next, as the one that binds comes first. Outside metals each face has its own zero, its vacuum level, so a change of binding energy between faces includes that of their potentials, and spectra wouldn't show it as it stands. Members can differ in their site and coverage, and their own records have the known errors."], "members": [{"member": "NF3", "note": "1s of F, bonded to 2 Zr of the surface; its sort is unchecked against measurements", "r²SCAN": 690.09, "HSE06": 690.11, "PBEsol": 690.05}, {"member": "ClF3", "note": "1s of F, bonded to 2 Zr of the surface; its sort is unchecked against measurements", "r²SCAN": 689.62, "HSE06": 689.59, "PBEsol": 689.63}], "agreement": {"margin": 0.1, "all methods": {"on_each_member's_sign": {"agree": 2, "disagree": 0}, "on_each_pair's_order": {"agree": 1, "disagree": 0}}, "HSE06 against r²SCAN": {"on_each_member's_sign": {"agree": 2, "disagree": 0}, "on_each_pair's_order": {"agree": 1, "disagree": 0}, "mean_difference": -0.005, "mean_absolute_difference_as_percent_of_the_mean_size": 0.0, "mean_absolute_difference_in_changes_between_members_as_percent_of_their_mean_size": 10.6}, "PBEsol against r²SCAN": {"on_each_member's_sign": {"agree": 2, "disagree": 0}, "on_each_pair's_order": {"agree": 1, "disagree": 0}, "mean_difference": -0.015, "mean_absolute_difference_as_percent_of_the_mean_size": 0.0, "mean_absolute_difference_in_changes_between_members_as_percent_of_their_mean_size": 10.6}}}, {"quantity": "shift from the substrate's own line, of a surface atom that the species has changed, in eV", "methods_and_checks": ["Plane-wave PAW DFT in VASP 6.6.1, as the difference of total energies with and without a core hole, corrected on a surface for the hole's periodic images. Each functional takes the same structure, which r²SCAN+rVV10 in our DFT code relaxed, mostly from a learned potential's proposal. Each element's binding energies are tied to one measured line, so the functionals' agreement on their size shows little, and it's their changes between members that test them. The runs have a frozen core, and on our test molecules r²SCAN's 2p shifts of Al, Si, P and S were on average 6 to 7% larger than all-electron PySCF's, by up to 0.6 eV, and some metals' were off by as large a share or more. A small shift whose initial- and final-state parts nearly cancel can be off by a larger one. A member with unlike atoms of an element gives the sort that its note names. Unless the quantity names an element, that atom can be of another element from one member to the next, as the one that binds comes first. Outside metals each face has its own zero, its vacuum level, so a change of binding energy between faces includes that of their potentials, and spectra wouldn't show it as it stands. Members can differ in their site and coverage, and their own records have the known errors."], "members": [{"member": "NF3", "note": "3d5/2 of surface Zr bonded to 6 O, and to F of the species; its sort is unchecked against measurements", "r²SCAN": 0.22, "HSE06": 0.24, "PBEsol": 0.2}, {"member": "ClF3", "note": "3d5/2 of surface Zr bonded to 5 O, and to 2 F of the species; its sort is unchecked against measurements", "r²SCAN": 0.21, "HSE06": 0.24, "PBEsol": 0.2}], "agreement": {"margin": 0.1, "all methods": {"on_each_member's_sign": {"agree": 2, "disagree": 0}, "on_each_pair's_order": {"agree": 0, "disagree": 0, "too_close_to_tell": 1}}, "HSE06 against r²SCAN": {"on_each_member's_sign": {"agree": 2, "disagree": 0}, "on_each_pair's_order": {"agree": 0, "disagree": 0, "too_close_to_tell": 1}, "mean_difference": 0.025, "mean_absolute_difference_as_percent_of_the_mean_size": 11.6, "mean_absolute_difference_in_changes_between_members_as_percent_of_their_mean_size": null}, "PBEsol against r²SCAN": {"on_each_member's_sign": {"agree": 2, "disagree": 0}, "on_each_pair's_order": {"agree": 0, "disagree": 0, "too_close_to_tell": 1}, "mean_difference": -0.015, "mean_absolute_difference_as_percent_of_the_mean_size": 7.0, "mean_absolute_difference_in_changes_between_members_as_percent_of_their_mean_size": null}}}]}